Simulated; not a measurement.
{"formula": "Mn2Sb3O5I3", "space_group": "P-1", "property": "magnetic ordering temperature, exchange couplings and magnons", "method": {"name": "r²SCAN+U+rVV10 (U = 1.7 eV on Mn) fit to collinear orders' energies, with a classical Monte Carlo", "program": "The DFT code and UppASD 6.0.2", "known_error": "On oxides and fluorides with a U it was mostly too low, and came within a quarter of the measured ordering temperature for 7 of 9 in our first test but only 1 of 11 in a second, where it gave 0.1 to 2 times the measured one, and it was far too high for a ferromagnetic iodide."}, "notes": ["These values belong to the calculated collinear order, which may well not be the real one, and another order would have others.", "The couplings are from the energies of collinear orders, with the relaxed crystal held. 20 runs were made, in cells of up to 52 atoms. The k-meshes have 8 to 16 points.", "The Curie–Weiss temperature is much rougher than an ordering temperature, and can have the wrong sign where couplings compete.", "With the same couplings, quantum spins S would have mean-field and Curie–Weiss temperatures (S + 1)/S times as large as these classical ones.", "With a U the couplings and magnons may still be too strong. Classical spins order too low, which can hide that in the temperature.", "An element's sites are numbered as they come in the structure.", "The values leave out spin–orbit coupling.", "The remaining notes are on the crystal's structure and ground state.", "In our tests on oxides of divalent Mn or Ni, the gap in r²SCAN with a U was mostly too narrow, by up to 1.8 eV.", "r²SCAN+U+rVV10 can choose the wrong magnetic order, or give one to a crystal that really has none."], "caution": "Some of these results are doubtful; see the notes after them.", "structure": {"cell": {"a": 6.406, "b": 9.617, "c": 10.262, "alpha": 95.89, "beta": 107.2, "gamma": 92.39}, "sites": [["Mn", "2i", 0.2192, 0.417, 0.5002], ["Mn", "2i", 0.2493, 0.708, 0.7589], ["Sb", "2i", 0.2118, 0.434, 0.166], ["Sb", "2i", 0.2663, 0.7319, 0.4126], ["Sb", "2i", 0.2736, 0.1397, 0.2873], ["O", "2i", 0.0864, 0.3128, 0.2829], ["O", "2i", 0.1511, 0.6291, 0.5378], ["O", "2i", 0.356, 0.5413, 0.3545], ["O", "2i", 0.416, 0.2451, 0.4738], ["O", "2i", 0.4167, 0.2759, 0.1968], ["I", "2i", 0.1926, 0.8044, 0.0317], ["I", "2i", 0.2513, 0.4088, 0.8034], ["I", "2i", 0.2629, 0.9874, 0.6686]], "relaxed_in": "r²SCAN+U+rVV10 (U = 1.7 eV on Mn)", "starting_structure": "a calculated one from the Materials Project"}, "values": {"neel_temperature_K": null}, "ground_state": {"method": "r²SCAN+U+rVV10", "program": "dft", "energy_above_hull_meV_per_atom": 0, "magnetic_order": "antiferromagnetic"}, "notes_on_the_results": {"notes": ["The fit is too poor for any of the figures below to be given as a value. Such a misfit comes from couplings of more than two spins, from orbitals that are filled differently in different orders, or from longer couplings than could be fitted.", "They are fitted to E = −Σ J e·e over pairs of unit vectors, so a positive J favours parallel spins. There are 9 couplings, out to 7.1 Å, which take in those of longer bonds. Of the couplings, 6 are too small to tell from none, and taken as none. The fit has no separate term for 2 bonds within that reach, the shortest at 6.41 Å, so their couplings are either missing or taken in by others. The fit misses the energies by 0.21 meV per spin, where those energies span 3.1 meV per spin. The spins are Mn1 5.0 and Mn2 5.0 μB, by the orders' net moments.", "The chief couplings in meV, each with the first atom's number of such neighbours and how their spins lie: Mn1–Mn1 −1.00 (1 at 3.29 Å, opposed), −0.39 (2 at 6.41 Å, parallel); Mn1–Mn2 −2.10 (1 at 3.61 Å, opposed).", "All of one atom's couplings add up to: Mn1 +2.31, Mn2 +2.10 meV. In such a sum each counts as positive where it favours this order. In the model, parallel spins lie 2.6 meV per spin above this order, with the structure held.", "Cooled in UppASD, the model ends in a spiral or canted state, 0.39 meV per spin below this order. That gain is 26.2% of the cooled state's energy. In that state the Mn1–Mn1 pairs at 6.41 Å that are parallel in this order have a mean cosine of −1.00. The gain is under twice what the fit misses its own energies by, so it doesn't show which state is really lower.", "In a classical Monte Carlo (UppASD) the cooled state orders at 0.62 K, against 12 K in mean field. That state isn't the collinear order that was calculated. Its couplings of over a twentieth of the strongest join the spins only into chains. The Monte Carlo's figure then rests on what little holds the order together, and on the shape of the sample that was simulated, so it isn't given as a value. Whether and where the real crystal orders would also depend on quantum fluctuations and on the anisotropy, which is left out. The Curie–Weiss temperature is −12 K for these classical spins."]}, "run_times": {"this_property": ["r²SCAN+U+rVV10 single point, 20 runs (spin-polarised): from 18 s (26 atoms, 16 k-points) to 54 s (52 atoms, 12 k-points) on 16 vCPUs (AMD EPYC), summing to 8.8 min.", "UppASD, classical Heisenberg Monte Carlo temperature scan with the model's ground state (4 spins and 5 couplings per cell, supercells of some thousands of spins): 1.8 min on 16 vCPUs (AMD EPYC).", "Together these used 2.8 vCPU-hours."]}}